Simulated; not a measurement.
{"formula": "Pd3Sn2S2", "space_group": "I2_13", "property": "Mössbauer parameters", "of": {"nucleus": "119Sn"}, "method": {"name": "r²SCAN", "program": "dft", "known_error": "In our tests its isomer shifts missed 27 measured ones by 0.12 mm/s on average, and its splittings were typically a quarter off, and too large for tin(II)."}, "notes": ["The parameters are for atoms at rest. Velocities are for the γ ray of 23.87 keV. The splitting has the sign of eQVzz, for the excited level's tabulated quadrupole moment Q of −132 mb (Stone, IAEA, INDC(NDS)-0833, 2021).", "The isomer shift is against CaSnO₃ or SnO₂, from the density at the nucleus by a straight line that is fitted to the measured shifts of 27 sites. How well it ranks similar crystals hasn't been tested.", "Spin–orbit coupling is left out, which can move the gradients at and beside Sn. In our tests it moved some heavy elements' by next to nothing, and Bi's in Bi₂Se₃ by over half."], "caution": "The crystal's structure or ground state is in some doubt; see the notes after the results.", "structure": {"cell": {"a": 8.224}, "sites": [["Pd", "12b", 0.2883, 0, 0.25], ["Sn", "8a", -0.0029, -0.0029, -0.0029], ["S", "8a", 0.2815, 0.2815, 0.2815]], "relaxed_in": "r²SCAN", "starting_structure": "a guess, made by putting other elements into another crystal's structure, and relaxing or resizing it with learned potentials"}, "values": {"sites": {"Sn": {"isomer_shift_mm_per_s": 2.78, "quadrupole_splitting_mm_per_s": -1.46, "Vzz_1e21_V_per_m2": 17.6, "asymmetry": 0, "Vzz_axis": "along ⟨111⟩"}}}, "ground_state": {"method": "r²SCAN", "program": "dft", "energy_above_hull_meV_per_atom": 86, "magnetic_order": "none"}, "notes_on_the_results": {"notes": ["By Löwdin's projections, Sn's valence shell holds 1.70 s and 2.16 p electrons, of which the p orbital along the axis of Vzz holds 0.64 electrons, and the two across it 0.76 each on average. These counts move charge from anions to cations, so they compare only between sites with like neighbours, and to about 0.03 electron. In our tests an imbalance of under 0.2 electron followed the gradient poorly. In a few test crystals an s electron was worth about +3.6 mm/s of shift, and a p electron −0.4.", "The remaining notes are on the crystal's structure and ground state.", "Learned potentials relaxed some other structures of this formula and put them higher, and DFT didn't calculate them, so one may still be lower."]}, "run_times": {"this_property": ["r²SCAN single point with electric field gradients (14 atoms, 9×9×9 k-mesh): 10 s on 16 vCPUs (AMD EPYC).", "r²SCAN single point with electric field gradients (14 atoms, 7×7×7 k-mesh): 16 s on 4 vCPUs (AMD EPYC).", "r²SCAN single point (14 atoms, 7×7×7 k-mesh): 38 s on 4 vCPUs (AMD EPYC).", "Together these used 6.3 vCPU-minutes."]}}